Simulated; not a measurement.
{"formula": "CaFeSi2O6", "space_group": "C2/c", "property": "the elastic constants, and the bulk, shear and Young's moduli", "method": {"name": "small strains, starting from the crystal as relaxed in optB86b-vdW", "program": "VASP 6.6.1", "run_in": "optB86b-vdW", "as_run": ["VASP strained the relaxed crystal, in optB86b-vdW."], "in_general": "The cell is strained slightly along each independent direction, its atoms are relaxed, and the elastic constants are read from the stresses, in the ground state's own method and magnetic order. The moduli are Hill's means for a dense polycrystal at 0 K. They say how a perfect crystal gives at first, and nothing of when it yields or breaks. Our DFT code, VASP or ABINIT gives the forces and stresses, and our own scripts fit the constants to them. Outside our DFT code they also relax the atoms, and they correct VASP's stress for its cutoff."}, "notes": ["VASP strained the relaxed crystal, in optB86b-vdW."], "structure": {"cell": {"a": 9.957, "b": 8.864, "c": 5.193, "beta": 103.53}, "sites": [["Ca", "4e", 0, 0.1955, 0.25], ["Fe", "4e", 0, 0.5806, 0.25], ["Si", "8f", 0.2107, 0.0971, 0.7678], ["O", "8f", 0.1224, 0.4044, 0.1546], ["O", "8f", 0.1343, 0.2529, 0.6693], ["O", "8f", 0.1479, 0.0249, 0.0155]], "relaxed_in": "optB86b-vdW", "starting_structure": "a measured one from the Crystallography Open Database"}, "values": {"bulk_modulus_in_GPa": 122, "shear_modulus_in_GPa": 59, "Young's_modulus_in_GPa": 152}, "notes_on_the_results": {"notes": ["Elastic constants in GPa (atoms relaxed under strains of about 1%, x along a and y in the plane of a and b): C₁₁ = 233, C₁₂ = 94.4, C₁₃ = 71.6, C₂₂ = 174, C₂₃ = 70.6, C₃₃ = 244, C₄₄ = 47.8, C₅₅ = 50.7, C₆₆ = 67.9, C₁₅ = 14.1, C₂₅ = 6.8, C₃₅ = 18.6, C₄₆ = −6.9.", "A polycrystal, by Hill's mean: bulk modulus 122 GPa, shear modulus 58.9 GPa, Young's modulus 152 GPa, Poisson's ratio 0.29."]}, "run_times": {"this_calculation": ["The learned potential PET-OMat, finite-difference Hessian to precondition DFT's relaxation, 9 runs (20 atoms): 8 to 15 s each on 4 vCPUs (AMD EPYC), summing to 1.9 min.", "VASP, optB86b-vdW relaxation in a fixed cell for the elastic constants, 9 runs (20 atoms, 704 k-points, spin-polarised): from 31 min (3 steps) to 3.9 h (5 steps) on 32 vCPUs, summing to 15 h.", "VASP, optB86b-vdW single point for the elastic constants (20 atoms, 704 k-points, spin-polarised): 20 min on 32 vCPUs (AMD EPYC).", "Together these used 494 vCPU-hours."]}}